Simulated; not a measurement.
{"formula": "Ca2Al3Si4", "space_group": "Cmc2_1", "property": "surface energy and work function", "of": {"face": "(1 0 1)", "terminations": ["half a plane of Ca, with Si at 0.33 Å beneath it as cut", "half a plane of Ca, with Ca at 1.46 Å and Al2Si2 at 1.68 Å beneath it as cut"]}, "method": {"name": "r²SCAN on a slab", "program": "dft", "known_error": "In our r²SCAN tests, work functions were 0.2 eV too low on average and up to 0.7 (37 faces of 16 crystals), and five elements' mean surface energies within 21% of measurement; compounds' are untested."}, "notes": ["The surface stress is rough: in our test on one face of a metal, it went from 0.8 to 1.9 N/m with the mesh and the thickness.", "The cut leaves half of one plane on each side, and a face that ends in a whole plane can have very different values.", "The slab's two sides differ, so its energy and stress are their means, and any pair of numbers is in the order of the terminations.", "The slab is bare and stoichiometric. A learned potential (PET-OMat) chose its cut and starting positions, from which r²SCAN relaxed it, with its middle held. A reconstruction may have been missed, and no other thickness was tried."], "values": {"mean_surface_energy_J_per_m2": 0.74, "work_function_eV": [3.81, 3.09], "mean_tensile_surface_stress_averaged_over_directions_N_per_m": 1.3, "outer_atoms_move_out_from_slab_middle_A": [{"Ca": -0.15}, {"Ca": -0.28}]}, "structure": {"cell": {"a": 5.743, "b": 14.795, "c": 7.904}, "sites": [["Ca", "4a", 0, 0.1386, 0], ["Ca", "4a", 0, 0.352, 0.1853], ["Al", "4a", 0, 0.0701, 0.592], ["Al", "4a", 0, 0.2556, 0.5592], ["Al", "4a", 0, 0.4462, 0.5367], ["Si", "8b", 0.2155, 0.3119, 0.8295], ["Si", "8b", 0.2327, 0.0244, 0.3105]], "relaxed_in": "r²SCAN", "starting_structure": "a measured one from the Crystallography Open Database", "slab": {"atoms": 90, "thickness_A": 11.6, "surface_cell": {"a": 9.77, "b": 14.79, "gamma": 90.0}}}, "ground_state": {"method": "r²SCAN", "program": "dft", "energy_above_hull_meV_per_atom": 194, "magnetic_order": "none"}, "notes_on_the_results": {"notes": ["The cut breaks 14.5 Ca–Al (3.11 to 3.43 Å), 11.1 Ca–Si (3.13 to 3.26 Å), 8.3 Al–Si (2.59 to 2.69 Å), 3.5 Ca–Ca (3.48 to 3.80 Å) and 2.8 Si–Si (2.48 to 2.67 Å) bonds per nm², besides 1.4 Al–Si (3.17 Å) contacts, for the two new faces together.", "Another cut of this face gives 0.71 J/m², as the mean of its two sides."]}, "run_times": {"this_property": ["The learned potential PET-OMat, first guess at the structure, which DFT may not use (18 atoms): 10 s on 4 vCPUs (AMD EPYC).", "The learned potential PET-OMat, screening and relaxations of candidate slabs, 3 runs (at most 112 atoms): from 2.0 min (1 face) to 6.2 min (13 faces) on 16 vCPUs (AMD EPYC), summing to 11 min.", "r²SCAN relaxation in a fixed cell, 6 runs (cell with vacuum): from 26 s (36 atoms, 35 k-points, 7 steps) to 3.2 min (90 atoms, 12 k-points, 7 steps) on 16 vCPUs (AMD EPYC), summing to 9.8 min.", "r²SCAN single point, 10 runs: from 28 s (18 atoms, 900 k-points) to 2.6 min (90 atoms, 24 k-points, cell with vacuum) on 16 vCPUs (AMD EPYC), summing to 13 min.", "Together these used 9.0 vCPU-hours.", "These runs were for 6 cuts of its faces together."]}}